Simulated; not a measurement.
{"formula": "C6H8AgN3O2", "space_group": "P2_1", "property": "band gap under pressure", "method": {"name": "r²SCAN+rVV10, from cells of slightly less and more volume with the shape and atoms relaxed, at 0 K", "program": "dft", "known_error": "In our tests of r²SCAN on nine mostly stiff crystals without moments, the gap's dE/d ln V was on average 1.0 eV from the measured one and its dE/dP 7 meV per GPa, though a soft crystal's error per GPa can be many times that."}, "notes": ["Its molecules, chains or layers are only weakly bound to one another, so the modulus, and any slope per GPa, is rough.", "The remaining notes are on the crystal's structure and ground state.", "r²SCAN+rVV10 puts Cu's and Ag's filled d levels too high, so such a compound's gap is typically 0.6 to 1.1 eV too narrow, and can close."], "structure": {"cell": {"a": 5.697, "b": 7.334, "c": 9.015, "beta": 104.24}, "sites": [["Ag", "2a", -0.009, 0.0005, 0.2884], ["C", "2a", 0.1663, 0.4404, 0.4079], ["C", "2a", 0.4421, 0.3498, 0.6074], ["C", "2a", 0.4075, 0.9657, 0.119], ["C", "2a", 0.4376, 0.906, 0.9613], ["C", "2a", 0.4614, 0.8011, 0.2286], ["C", "2a", 0.5347, 0.3298, 0.4814], ["O", "2a", 0.2519, 0.8697, 0.8593], ["O", "2a", 0.346, 0.395, 0.0518], ["N", "2a", 0.1635, 0.0396, 0.108], ["N", "2a", 0.211, 0.4205, 0.5586], ["N", "2a", 0.3583, 0.387, 0.3577], ["H", "2a", -0.0015, 0.4862, 0.3331], ["H", "2a", 0.0474, 0.9768, 0.0178], ["H", "2a", 0.1661, 0.1741, 0.0793], ["H", "2a", 0.3672, 0.387, 0.2433], ["H", "2a", 0.2967, 0.7196, 0.213], ["H", "2a", 0.2957, 0.7761, 0.5318], ["H", "2a", 0.4032, 0.215, 0.805], ["H", "2a", 0.4606, 0.5737, 0.839]], "relaxed_in": "r²SCAN+rVV10", "starting_structure": "a measured one from the Crystallography Open Database"}, "values": {"gap_slope_with_pressure_meV_per_GPa": -61.5, "gap_slope_with_log_volume_eV": 1.16, "least_direct_gap_slope_with_log_volume_eV": 1.44, "hydrostatic_bulk_modulus_GPa": 18.8}, "ground_state": {"method": "r²SCAN+rVV10", "program": "dft", "energy_above_hull_meV_per_atom": 181, "band_gap_eV": 4.2, "magnetic_order": "none"}, "notes_on_the_results": {"notes": ["With 2% less and more volume (steps of 0.02 in ln V), and the shape and atoms relaxed, the pressure changes by +0.41 and −0.35 GPa, which is a bulk modulus of 18.8 GPa. Each 1% of volume changes a by 0.29%, b by 0.69% and c by 0.01%, and the angles too.", "The r²SCAN+rVV10 gap changes by −24 meV when squeezed and by +22 meV when stretched, so dE/d ln V is 1.16 eV and dE/dP is −61.5 meV per GPa.", "The least direct gap changes by −30 meV when squeezed and by +28 meV when stretched, so its dE/d ln V is 1.44 eV and its dE/dP is −76.7 meV per GPa.", "The remaining notes are on the crystal's structure and ground state.", "Its volume ends 5% smaller than in the measured structure from which it began. The calculation leaves out thermal and zero-point expansion."]}, "run_times": {"this_property": ["r²SCAN+rVV10 relaxation in a fixed cell, 9 runs (40 atoms, 120 k-points): from 24 s (1 step) to 2.9 min (11 steps) on 16 vCPUs (AMD EPYC), summing to 12 min.", "r²SCAN+rVV10 single point with band energies, 3 runs (40 atoms): from 17 s (24 k-points, bands at 56 k-points) to 23 s (30 k-points, bands at 55 k-points) on 16 vCPUs (AMD EPYC), summing to 58 s.", "Together these used 3.5 vCPU-hours."]}}